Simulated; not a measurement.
{"formula": "RbKGeBr4", "space_group": "I4mm", "property": "Bader charges", "method": {"name": "r²SCAN+rVV10, with Bader's analysis of the density", "program": "our DFT code", "known_error": "In our tests on over 100 crystals, our DFT code's and VASP's mean charges of an element differed by 0.01 e in the median, and by about 0.3 e at most, in perchlorates, where our DFT code's match a calculation with all the electrons."}, "notes": ["Sites are numbered by element in the order of the structure's list, and are given only where an element's atoms differ by 0.05 e or more.", "A Bader charge is not an oxidation state: in a salt it's usually smaller, and in an alloy it also counts how the atoms share the space.", "Our own script averages the atoms' charges, and gives any maximum of the density on a bond between two like atoms of a non-metal or metalloid to those atoms.", "The remaining notes are on the crystal's structure and ground state.", "The gap of a halide in r²SCAN+rVV10 is typically 25 to 35% too narrow, by our tests."], "structure": {"cell": {"a": 5.393, "c": 16.802}, "sites": [["Rb", "2a", 0, 0, 0], ["K", "2a", 0, 0, 0.2775], ["Ge", "2a", 0, 0, 0.6407], ["Br", "2a", 0, 0, 0.4701], ["Br", "2a", 0, 0, 0.8025], ["Br", "4b", 0, 0.5, 0.1418]], "relaxed_in": "r²SCAN+rVV10", "starting_structure": "a calculated one from the Alexandria database"}, "values": {"mean_charges_e": {"Rb": 0.87, "K": 0.88, "Ge": 0.99, "Br": -0.68}, "charges_of_unlike_sites_e": {"Br1": -0.75, "Br2": -0.72, "Br3": -0.63}, "mean_basin_volumes_Å3": {"Rb": 30.2, "K": 24.2, "Ge": 16.3, "Br": 41.3}}, "ground_state": {"method": "r²SCAN+rVV10", "program": "our DFT code", "energy_above_hull_meV_per_atom": 46, "magnetic_order": "none"}, "notes_on_the_results": {"notes": ["The basins leave out 4% of the cell, where the density is under 0.001 electrons per bohr³."]}, "run_times": {"this_property": ["Our DFT code, r²SCAN+rVV10 single point with Bader charges (7 atoms, 147 k-points): 29 s on 4 vCPUs (Intel Xeon)."]}}